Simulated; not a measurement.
{"formula": "Cu2CdSiTe2Se2", "space_group": "Fmm2", "property": "point defect", "of": {"defect": "Si vacancy"}, "method": {"name": "HSE06 supercell at one k-point, with the atoms held where r²SCAN+rVV10 left them after a search in PBEsol, and corrected for its size", "program": "VASP 6.6.1, with our DFT code for the band gap and the permittivities, and pydefect 0.10.1 for the correction"}, "notes": ["Charges from +2 to −4 were calculated, in a supercell of 48 atoms whose images lie 11.0 Å apart. There, at one mean-value k-point, away from Γ, VASP relaxed 37 defect structures with PBEsol, and then, with r²SCAN+rVV10, the best at each charge that the defect held. A relaxation stops, often at its first step in the second functional, once it is predicted to gain under 4 meV more in the first or 8 meV in the second, and that gain is counted. One that runs out of steps may have up to 50 meV left. The size correction (after Kumagai and Oba) uses a static permittivity of 11.5 to 12.5 by axis.", "The remaining notes are on the crystal's structure and ground state.", "r²SCAN+rVV10 puts Cu's and Ag's filled d levels too high, so such a compound's gap is typically 0.6 to 1.1 eV too narrow, and can close."], "caution": "Some of these results are doubtful; see the notes after them.", "values": {"host_band_gap_eV": 1.18, "stable_charges": null, "transition_levels": [{"charges": "-1/-2", "above_valence_band_eV": null, "below_conduction_band_eV": null}, {"charges": "-2/-3", "above_valence_band_eV": 1.09, "below_conduction_band_eV": 0.09}]}, "structure": {"cell": {"a": 8.347, "b": 8.419, "c": 11.27}, "sites": [["Cu", "8b", 0.25, 0.25, 0], ["Cd", "4a", 0, 0, 0.2271], ["Si", "4a", 0, 0, 0.7296], ["Te", "8c", 0, 0.2308, 0.8715], ["Se", "8d", 0.2215, 0, 0.6047]], "relaxed_in": "r²SCAN+rVV10", "starting_structure": "a calculated one from the Open Quantum Materials Database"}, "ground_state": {"method": "r²SCAN+rVV10", "program": "our DFT code", "energy_above_hull_meV_per_atom": 32, "magnetic_order": "none"}, "notes_on_the_results": {"notes": ["VASP then ran HSE06 on six of the defect's structures and on the perfect cell, with the atoms held. Those are the states that were stable in r²SCAN or might become so, and the hybrid hasn't tested any other charge. The valence-band top is the perfect cell's highest level, moved by r²SCAN's step from its k-point to the true top, and the gap of 1.2 eV is HSE06's by our DFT code. These values leave out spin–orbit coupling, which narrows the ground state's gap by 0.09 eV.", "A carrier is widely spread in the hybrid. In so small a cell its exchange with itself and the size correction then make its level too deep, so that isn't settled. In our tests such acceptors came out 0.15 to 0.35 eV deeper than measured.", "A charge of +2 isn't counted, since its last carriers are probably the band's own, which only so small a cell holds near the defect.", "As the Fermi level rises through the gap, the defect's charge seems to go from +2 to −1, then −2, then −3. (+2/−1) isn't settled: at a charge of 0, a further hole may well be held like the one before it, but this method can't show by how much. Whatever that state's energy, the charges +1 and −1 cross 0.25 eV above the valence-band top and 0.93 eV below the conduction-band bottom, so the acceptor level is at least that deep. The charge of +2 may not be stable at all, since the state at a charge of 0 may lie lower. (−1/−2) isn't settled, and came out 0.72 eV above the valence-band top and 0.46 eV below the conduction-band bottom. (−2/−3) lies 1.09 eV above the valence-band top and 0.09 eV below the conduction-band bottom.", "Counting from the valence-band top, the study from r²SCAN+rVV10's energies, in the same gap, has (+2/−1) unsettled at 0.25 eV; (−1/−2) at 0.45 eV. Not all of that study's levels are settled.", "At a charge of −3, with one unpaired electron and 57% of the atoms' spin on two Te, its 2 nearest Se (at first 2.32 Å away) move about 0.05 Å inwards, and its 2 nearest Te (at first 2.52 Å away) move about 0.2 Å inwards. At a charge of −2, its 2 nearest Se (at first 2.32 Å away) move about 0.05 Å inwards, and its 2 nearest Te (at first 2.52 Å away) move about 0.25 Å inwards, and two Te have formed a bond of 3.20 Å. At a charge of −1, with one unpaired electron, its 2 nearest Se (at first 2.32 Å away) move about 0.05 Å inwards, and its 2 nearest Te (at first 2.52 Å away) move about 0.25 Å inwards, and two Te have formed a bond of 3.19 Å. At a charge of +2, one Te atom nearby moves 2.0 Å, into the empty site, and then has 2 Se at 2.69 Å and 1 Te at 2.80 Å.", "At a charge of +1, HSE06 leaves a force of 0.8 eV/Å, net of any in the perfect cell, on an atom of a localised state that misses being stable by 0.17 eV, so that state might gain up to some tenths of an eV by relaxing. At a charge of −1 a carrier has a wide orbital, which in so small a cell gains up to 0.11 eV too much by exchange with itself, so it may be bound that much less.", "At a charge of −2 or above, the vacancy's holes can bond the anions around it in many ways. So further starting structures brought those anions together, or moved one towards the empty site. The most promising new structures, if any, were also relaxed in r²SCAN+rVV10, and count where it finds them clearly lower. A still lower one isn't ruled out. That near the conduction-band bottom, and at so high a charge, (−2/−3) may not lie in the gap at all, given the error of the correction for the cell's size. Not every starting structure settled in the search for a distortion that traps a hole at a charge of −2, so a lower state at a charge of −1 may have been missed.", "These further numbers aren't settled. By HSE06's own states, at +2, +1, 0, −1, −2 and −3, (0/−1) lies 0.53 eV inside the valence band, and (+2/−1) lies 0.34 eV above the valence-band top. The energy of so spread a hole depends on the cell. At its one k-point, the perfect crystal's highest filled level lies 0.20 eV below the valence-band top, and the hole gains up to 0.11 eV by exchange with itself.", "At a charge of +2 it has in effect become Te on Si's site beside a vacancy of Te. No barrier to that change was calculated, so a plain vacancy may persist, with other levels. Only the nearest neighbours are listed, so longer bonds may be left out."], "on_the_method": {"known_error": "This sort of defect wasn't checked systematically, but donors' levels deeper than 0.1 eV were 0.3 eV from measured ones on average, and anion vacancies' 0.5 eV."}}, "run_times": {"this_property": ["Our DFT code, r²SCAN single point, 2 runs (8 atoms): 12 s (4×4×4 k-mesh) and 23 s (200 k-points) on 4 vCPUs (AMD EPYC).", "Our DFT code, r²SCAN single point with band energies, 4 runs (8 atoms): from 16 s (5×5×5 k-mesh, bands at 4 k-points) to 46 s (128 k-points, bands at 110 k-points) on 4 vCPUs (AMD EPYC), summing to 99 s.", "Our DFT code, HSE06 single point with band energies (8 atoms, 75 k-points, bands at 1 k-point): 63 s on 16 vCPUs (AMD EPYC).", "Our DFT code, r²SCAN DFPT Γ-point phonons, permittivity and Born charges with their ground state (8 atoms, 200 k-points, further k-points of its own for the field's response): 97 s on 16 vCPUs (AMD EPYC).", "pydefect, finite-size charge corrections, 41 runs: 1 to 3 s each on 4 vCPUs (AMD EPYC), summing to 88 s.", "Its runs, timed or not, include those on the perfect crystal, and the semilocal search for the defect's structures."]}}